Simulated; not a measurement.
{"formula": "GdSi", "space_group": "Pnma", "property": "a structure, formation energy and energy above competing phases from up to four learned potentials", "method": {"name": "a look by learned potentials, starting from the crystal as relaxed in r²SCAN", "program": "UPET 0.3.1; MACE 0.3.16; ASE 3.30", "run_in": "the learned potential PET-OMATPES", "as_run": ["Learned potentials relaxed the crystal again, with its symmetry kept, so the structure and all values here come from their relaxations and not from DFT's. They give no moments and no gap. This is PET-OMATPES's structure."], "in_general": "Up to four learned potentials, and not DFT, relax the crystal, its elements and its likeliest competing phases: PET-MAD 1.6 and PET-OMATPES, which learned r²SCAN, and PET-OMat and MACE-MPA-0, which learned PBE. The first that suits it gives the values. None has dispersion or tells magnetic orders apart. For nine in ten dense, nonmagnetic crystals, volume was within 1% of r²SCAN's, and energy above competing phases within 25 meV per atom. ASE relaxes each structure, and our own scripts compare their energies. A gas is taken as a solid, with a fixed correction to r²SCAN's gas in the potentials that learned that functional."}, "notes": ["potential | learned from | space group | volume (Å³ per atom) | formation energy (eV per atom) | height above the lowest mixture (meV per atom) | height above the formula's lowest other listed structure (meV per atom)", "PET-MAD is left out, since it didn't learn Gd soundly.", "Fixed settings of the potentials' relaxations of a crystal and its competing phases, unless a run says otherwise: BFGS moves the atoms and the cell together, in steps of up to 0.15 Å, until the forces are under 0.003 eV/Å or ten energies in a row lie within 0.04 meV per atom. It stops after 300 steps, or fewer in a cell of over 20 atoms, and has then settled only if its energy moved by under 2 meV per atom in the last fifth of those steps."], "values": {"volume_in_a_learned_potential_at_its_own_relaxed_structure_in_Å³_per_atom": 22.26, "formation_energy_in_a_learned_potential_at_its_own_relaxed_structures_in_eV_per_atom": -0.855, "energy_above_competing_phases_in_a_learned_potential_at_its_own_relaxed_structures_in_meV_per_atom": -78}, "structure": {"cell": {"a": 7.962, "b": 3.872, "c": 5.786}, "sites": [["Gd", "4c", 0.1776, 0.25, 0.113], ["Si", "4c", 0.0362, 0.25, 0.6216]], "relaxed_in": "r²SCAN", "starting_structure": "a measured one from the Crystallography Open Database"}, "notes_on_the_results": {"notes": ["Learned potentials relaxed the crystal again, with its symmetry kept, so the structure and all values here come from their relaxations and not from DFT's. They give no moments and no gap. This is PET-OMATPES's structure.", "Relaxed GdSi: space group Pnma, 8 atoms in the primitive cell, 22.26 Å³ per atom, 6.91 g/cm³", "{\"group\": \"Pnma\", \"cell\": {\"a\": 7.954, \"b\": 3.884, \"c\": 5.765}, \"sites\": [[\"Gd\", \"4c\", 0.1786, 0.25, 0.1151], [\"Si\", \"4c\", 0.0358, 0.25, 0.621]]}", "Neighbours: Gd has 7 Si at 2.99 to 3.15 Å and 6 Gd (4 at 3.66 and 2 at 3.69 Å). Si has 2 Si at 2.46 Å (104° apart) and 7 Gd at 2.99 to 3.15 Å.", "PET-OMATPES | r²SCAN | Pnma | 22.26 | −0.855 | −78 | −2", "PET-OMat | PBE | Pnma | 22.37 | −0.791 | −69 | −8", "MACE-MPA-0 | PBE | Pnma | 22.41 | −0.813 | −85 | 1", "Each potential's energies are on its own scale. It relaxed the elements too, and the listed phases that were likeliest to compete: 4 compounds of other formulas and 2 other structures of this formula. In PET-OMATPES the energy above these competing phases is −78 meV per atom, which is the height above the mixture. The crystal lies within 5 meV per atom of the lowest other listed structure in that potential, which counts as a tie.", "In PET-OMATPES and MACE-MPA-0, the lowest mixture is 69% Gd₅Si₄ (from the Materials Project, space group Pnma) and 31% Gd₃Si₅ (structure by analogy, space group Fdd2), by atoms. In PET-OMat, it is 70% Gd₅Si₄ (from the Materials Project, space group Pnma) and 30% Gd₁₀Si₁₇ (structure by analogy, space group Imm2), by atoms. In each potential, the formula's lowest other listed structure is GdSi (structure by analogy, space group Cmcm).", "Relaxing the crystal took 11 steps in PET-OMATPES (from PET-OMat's result), 12 steps in PET-OMat and 10 steps in MACE-MPA-0."]}, "run_times": {"this_calculation": ["The learned potentials MACE-MPA-0, PET-OMat and PET-OMATPES, relaxation in each, 10 runs: from 16 s (8 atoms) to 32 s (36 atoms) on 4 vCPUs, summing to 4.2 min.", "The learned potentials MACE-MPA-0, PET-MAD, PET-OMat and PET-OMATPES, relaxation in each (2 atoms): 22 s on 4 vCPUs (AMD EPYC).", "Together these used 18 vCPU-minutes."]}}